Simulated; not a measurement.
{"formula": "Y5Si3", "space_group": "P6_3/mcm", "property": "relaxed structure and ground state", "method": {"name": "r²SCAN0", "program": "dft", "in_general": "The crystal is relaxed with density functional theory in a plane-wave PAW code, using r²SCAN0, a hybrid of r²SCAN with a quarter of exact exchange, with spin. DFT starts from a learned potential's guess (PET-MAD or PET-OMat) where that lies near the starting structure, and from the starting structure too where the guess goes far. A few collinear magnetic orders are tried wherever a moment survives, and the relaxation keeps the starting symmetry unless such an order lowers it. All this is at 0 K, for perfectly ordered crystals, without zero-point energy, spin–orbit coupling, a Hubbard U or long-range dispersion forces. Here r²SCAN relaxes each crystal first and searches its magnetic orders. r²SCAN0 then relaxes it again on a coarser k-mesh, and its energy is corrected to the usual mesh by the change that r²SCAN shows between the two. In HSE06, where we tested it, that leaves an error of about 2 meV per atom in an insulator, and up to 20 in a metal. Where both functionals give a crystal no moments and a gap of over 0.15 eV, and r²SCAN shows that the coarser mesh displaces its structure, that is corrected in the same way."}, "notes": ["r²SCAN0 began from r²SCAN's result, and ran on a coarser k-mesh. Its energy is corrected to the usual mesh by the change that r²SCAN shows between the two, which in a metal leaves it uncertain by 5 to 20 meV per atom."], "values": {"volume_Å3_per_atom": 24.69, "density_g_per_cm3": 4.45, "formation_energy_eV_per_atom": -0.81, "band_gap_eV": 0.0, "magnetic_order": "none"}, "structure": {"cell": {"a": 8.447, "c": 6.393}, "sites": [["Y", "4d", "1/3", "2/3", 0], ["Y", "6g", 0.2435, 0, 0.25], ["Si", "6g", 0.6068, 0, 0.25]], "relaxed_in": "r²SCAN0", "starting_structure": "a calculated one from the Materials Project", "before_relaxation": {"space_group": "P6_3/mcm", "cell": {"a": 8.453, "c": 6.401}, "sites": [["Y", "4d", "1/3", "2/3", 0], ["Y", "6g", 0.2434, 0, 0.25], ["Si", "6g", 0.6061, 0, 0.25]]}}, "notes_on_the_results": {"notes": ["Relaxed Y₅Si₃: space group P6_3/mcm, 16 atoms in the primitive cell, 24.69 Å³ per atom, 4.45 g/cm³", "Neighbours: Y1 has 6 Si at 3.05 Å and 8 Y (2 at 3.20 and 6 at 3.63 Å). Y2 has 5 Si (2 at 2.90, 1 at 3.07 and 2 at 3.44 Å) and 6 Y (2 at 3.56 and 4 at 3.63 Å). Si has 9 Y (7 at 2.90 to 3.07 and 2 at 3.44 Å). The shortest Si–Si distance is 3.67 Å.", "Formation energy: −0.810 eV per atom, from hcp Y (space group P6_3/mmc, antiferromagnetic in the lowest state that our search found in r²SCAN0, unlike the real metal) and Si (space group Fd-3m).", "Magnetism: no moments. No lower state with moments came from a search in r²SCAN.", "r²SCAN had relaxed the crystal to 24.76 Å³ per atom.", "Band gap (r²SCAN0): none, so it is a metal."]}, "run_times": {"this_calculation": ["r²SCAN single point, 13 runs: from 5 s (16 atoms, 36 k-points) to 2.8 min (32 atoms, 75 k-points, spin-polarised, light settings) on 4 vCPUs, summing to 9.5 min.", "r²SCAN relaxation (16 atoms, 150 k-points, 4 steps): 59 s on 4 vCPUs (AMD EPYC 7R43).", "r²SCAN0 relaxation (16 atoms, 36 k-points, 4 steps): 2.9 min on 16 vCPUs (AMD EPYC).", "Together these used 88 vCPU-minutes."]}}